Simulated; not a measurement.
{"formula": "Ca2Ir2Al3", "space_group": "C2/m", "property": "Mössbauer parameters", "of": {"nucleus": "193Ir"}, "method": {"name": "r²SCAN", "program": "dft", "known_error": "These runs use's own PAW data, which differ from the ground state's."}, "notes": ["Spin–orbit coupling is left out, which can move the gradients at and beside Ir. In our tests it moved some heavy elements' by next to nothing, and Bi's in Bi₂Se₃ by over half."], "structure": {"cell": {"a": 10.759, "b": 4.034, "c": 7.251, "beta": 117.67}, "sites": [["Ca", "4i", 0.3567, 0, 0.2265], ["Ir", "4i", 0.3729, 0, 0.7907], ["Al", "2a", 0, 0, 0], ["Al", "4i", 0.154, 0, 0.4369]], "relaxed_in": "r²SCAN", "starting_structure": "a calculated one from the Alexandria database"}, "values": {"sites": {"Ir": {"isomer_shift_mm_per_s": 1.02, "quadrupole_splitting_mm_per_s": -4.21, "Vzz_1e21_V_per_m2": -26.8, "asymmetry": 0.35, "Vzz_axis": "towards a neighbouring Al"}}}, "ground_state": {"method": "r²SCAN", "program": "dft", "energy_above_hull_meV_per_atom": 4, "magnetic_order": "none"}, "notes_on_the_results": {"notes": ["The parameters are for atoms at rest. Velocities are for the γ ray of 73 keV. The splitting has the sign of eQVzz, for the ground level's tabulated quadrupole moment Q of +751 mb (Stone, IAEA, INDC(NDS)-0833, 2021).", "By Löwdin's projections in the DFT code, Ir's d orbitals hold 8.28 electrons, and dxy + dx²−y² − (dxz + dyz)/2 − dz² is +0.10, with z along the axis of Vzz. These counts move charge from anions to cations, so they compare only between sites with like neighbours, and to about 0.03 electron. A positive imbalance makes Vzz more positive, but uneven p orbitals, which aren't counted, often outweigh it.", "The isomer shift is against Ir metal, from the density at the nucleus by a straight line that is fitted to the measured shifts of 7 sites. So few sites make the known error itself unsure, and five of them are complex ions, which we calculated in salts of our own choice."]}, "run_times": {"this_property": ["r²SCAN single point with electric field gradients (7 atoms, 2,916 k-points): 2.8 min on 4 vCPUs (Intel Xeon).", "r²SCAN single point with electric field gradients on a coarser k-mesh as a check (7 atoms, 1,323 k-points): 81 s on 4 vCPUs (Intel Xeon).", "r²SCAN single point (7 atoms, 672 k-points): 7 s on 16 vCPUs (AMD EPYC).", "Together these used 19 vCPU-minutes."]}}